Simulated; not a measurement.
{"formula": "SrMgGaSn2", "space_group": "I-4m2", "property": "relaxed structure and formation energy", "method": {"name": "r²SCAN", "program": "dft", "known_error": "On alloys and other crystals with few anions or none in our tests, it missed measured formation enthalpies by 0.05 eV per atom and volumes by 1.5% on average. Its competing phases and elements may have used any of our builds. Put on one zero, their energies agreed within 0.13 meV per atom in nine of ten, but about one magnetic run in fifty ended in another state."}, "notes": ["A learned potential took the relaxation's first steps, and DFT finished it. No distortion of lower symmetry was looked for, except any that an order of spins or orbitals brings, so the crystal may be unstable against one.", "The values with spin–orbit coupling rest on a further run, with no atom moved. All the others leave it out.", "The hull is built from a list of measured and predicted phases of these elements, in the same method. Most of those were relaxed by a learned potential and then loosely by DFT, which in a few left the potential's cell as it was.", "The states at the Fermi level are averaged over about 0.1 eV.", "Our list of phases has no other structure of this formula, so none was compared.", "r²SCAN puts grey tin, the reference for Sn, about 0.1 eV per atom too far below white tin, the metal (against the real difference in Mehl et al., arXiv:2010.07168). So a metal's formation energy can be about 0.1 eV too high for each Sn atom, as our fit to measured intermetallics also finds, with a wide scatter. That changes its energy above the hull only where elemental Sn is a competing phase."], "structure": {"cell": {"a": 4.53, "c": 13.26}, "sites": [["Sr", "2a", 0, 0, 0], ["Mg", "2c", 0, 0.5, 0.25], ["Ga", "2d", 0, 0.5, 0.75], ["Sn", "4e", 0, 0, 0.3841]], "relaxed_in": "r²SCAN", "before_relaxation": {"source": "a calculated one from the Alexandria database", "space_group": "I-4m2", "cell": {"a": 4.56, "c": 13.37}, "sites": [["Sr", "2a", 0, 0, 0], ["Mg", "2c", 0, 0.5, 0.25], ["Ga", "2d", 0, 0.5, 0.75], ["Sn", "4e", 0, 0, 0.3857]]}}, "values": {"formation_energy_eV_per_atom": -0.384, "energy_above_hull_meV_per_atom": 85, "cohesive_energy_eV_per_atom": 2.96, "band_gap_eV": 0.0, "states_at_fermi_level_per_eV_per_atom": 0.33, "unenhanced_sommerfeld_coefficient_mJ_per_K2_per_mol_of_atoms": 0.78, "density_g_per_cm3": 5.12, "volume_Å3_per_atom": 27.21, "magnetic_order": "none", "formation_energy_with_spin_orbit_eV_per_atom": -0.386, "band_gap_with_spin_orbit_eV": 0.0, "states_at_fermi_level_with_spin_orbit_per_eV_per_atom": 0.32, "dimensions_of_bonding": 3, "is_polar": false, "nearest_neighbours_Å": {"Ga–Sn": 2.88, "Mg–Sn": 2.88, "Sr–Sn": 3.55}, "neighbours": {"Sr": "8 Sn at 3.55 Å, 4 Mg at 4.01 Å and 4 Ga at 4.01 Å", "Mg": "4 Sn at 2.88 Å, 4 Ga at 3.20 Å and 4 Sr at 4.01 Å", "Ga": "4 Sn at 2.88 Å, 4 Mg at 3.20 Å and 4 Sr at 4.01 Å", "Sn": "2 Mg at 2.88 Å, 2 Ga at 2.88 Å, 1 Sn at 3.07 Å and 4 Sr at 3.55 Å"}, "lowest_mixture_of_other_formulas": [{"formula": "SrSn2", "space_group": "P6_3mc", "share_of_atoms": 0.45, "formation_energy_eV_per_atom": -0.604, "structure_is_by_analogy": true}, {"formula": "Mg2Sn", "space_group": "Fm-3m", "share_of_atoms": 0.3, "formation_energy_eV_per_atom": -0.26, "structure_is_from": "the Materials Project"}, {"formula": "SrGa4", "space_group": "I4/mmm", "share_of_atoms": 0.25, "formation_energy_eV_per_atom": -0.479, "structure_is_from": "the Materials Project"}], "energy_above_that_mixture_meV_per_atom": 85}, "notes_on_the_results": {"notes": ["The formation energy is relative to fcc Sr (ferromagnetic in r²SCAN, unlike the real metal; the moments lower that metal by about 8 meV per Sr atom), hcp Mg, α-Ga and grey Sn.", "No moments survive from a start with parallel spins."]}, "run_times": {"relaxation_and_ground_state": ["The learned potential PET-MAD, first guess at the structure, which DFT may not use (5 atoms): 12 s on 4 vCPUs (AMD EPYC).", "r²SCAN single point, 4 runs (5 atoms): from 5 s (243 k-points, light settings) to 17 s (800 k-points) on 4 vCPUs (AMD EPYC), summing to 40 s.", "r²SCAN relaxation (5 atoms, 256 k-points, 4 steps): 14 s on 4 vCPUs (AMD EPYC).", "r²SCAN relaxation (5 atoms, 800 k-points, 5 steps): 11 s on 16 vCPUs (AMD EPYC).", "r²SCAN single point with band energies (5 atoms, 400 k-points, bands at 153 k-points): 11 s on 4 vCPUs (AMD EPYC).", "r²SCAN single point with density of states (5 atoms, 147 k-points, 1,176-point k-mesh for the density of states): 9 s on 4 vCPUs (AMD EPYC).", "r²SCAN+SOC single point with density of states (5 atoms, 147 k-points, 1,176-point k-mesh for the density of states): 16 s on 16 vCPUs (AMD EPYC).", "Together these used 13 vCPU-minutes."]}}